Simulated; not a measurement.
{"material": "Ni(111) on Ga₂O₃(01−12) (corundum structure)", "family": "metal films on oxides and halides", "design": {"metal": "Ni(111)", "substrate": "alpha-Ga2O3(01-12)"}, "interface": "Ni(111) on Ga₂O₃(01−12) (corundum structure)", "metal_structure": "fcc", "model": "A clean film on a clean face, at 0 K. It is strained to a common cell with at least six of its atoms to a layer, and never to a smaller one or a multiple of that, even where the two lattices match, so it usually meets the face at many different sites. The work of adhesion is the work to part them, or twice the metal's surface energy if that is less. The contact angle follows from it by the Young–Dupré equation.", "method": "r²SCAN+rVV10 with PAW at 450 eV, in the DFT code. The learned potential PET-MAD searched for the face's reconstruction and the film's placing, and DFT relaxed the lowest that it found, with the ceramic's lower half held and the film's outer layers rigid. There is no dipole correction. Each material's crystal and surface energy, and an insulator's band edges, were calculated once beforehand, and aren't among this design's timed runs.", "check_against_measurements": {"summary": "The work of adhesion was compared with published wetting, mostly read at second hand (Harding 1970, Ogino 1973, Li 1992, Gladkikh 2015, and others). Nearly all is of liquid drops, whose works were divided by 0.78, the median ratio of the liquids' measured tensions to the calculated surface energies. On 46 pairs, changes were 0.73 J/m² off, against 0.84 for predicting none, but changes of substrate alone were no better than predicting none, and Fe, Co and Ni on silica came out about 1 J/m² too low. So the least change is supported only for a change of metal. A single contact angle, fitted to all pairs, does better, at 0.60. Pairs that reacted in the laboratory were left out, though some are allowed here, such as Ti on MgO. The angle was not scored, and the height and the barrier are unchecked. Three pairs that were found later, on Y₂O₃ and BaTiO₃, were missed by 0.4 to 0.6 J/m², and leave those figures nearly as they are. Only 16 of the listed crystals were compared, so the rest are unchecked, as are films of Sb, Bi and compounds.", "properties": {"work of adhesion": {"bar": "missed, with an error in a change of 0.73 J/m² where at most 0.45 was allowed, and 73% of signs right where 80% were needed", "least_change_taken_as_resolved": "0.8 J/m²"}}, "failed": {"a work of adhesion's change between two substrates": "an error in a change of 0.68 J/m², against a bar of 0.45 and 0.60 for predicting no change"}}, "warnings": ["The pair was screened for reactions by a potential with no spin, which can miss this metal's."], "work_of_adhesion_J_per_m2": 1.96, "work_to_part_J_per_m2": 1.96, "work_to_part_before_sides_relax_J_per_m2": 2.65, "work_to_part_by_PET_MAD_J_per_m2": 1.67, "given_back_as_sides_relax_J_per_m2": {"film": 0.11, "ceramic": 0.58}, "contact_angle_degrees": 102, "metal_surface_energy_J_per_m2": 2.47, "ceramic_surface_energy_mean_of_both_faces_J_per_m2": 1.77, "first_layer_above_highest_ceramic_atom_angstrom": 1.77, "first_layer_to_nearest_ceramic_atom": {"Ni–O": {"least_angstrom": 1.93, "mean_angstrom": 2.52, "film_atoms": 10, "film_atoms_near_the_least": 5, "near_means_within_angstrom": 0.35}, "Ni–Ga": {"least_angstrom": 2.42, "mean_angstrom": 2.68, "film_atoms": 10, "film_atoms_near_the_least": 7, "near_means_within_angstrom": 0.35}}, "in_the_top_angstrom_of_a_cell_of_the_bare_face": "4 O and 2 Ga", "area_angstrom2": 52.8, "film_principal_strains": [0.0685, -0.0495], "angle_as_laid_between_film_shortest_in_plane_bond_and_face_shortest_repeat_degrees": 0.0, "k_mesh": [5, 3, 1], "electron_barrier_with_HSE06_edges_eV": 1.53, "ceramic_HSE06_gap_on_its_mesh_eV": 4.76, "barrier_range_over_the_middle_atoms_eV": 0.18, "barrier_definition": "The bulk's HSE06 conduction edge, lined up on the electrostatic potential at the slab's middle atoms, less the slab's r²SCAN+rVV10 Fermi level. The range is the span of those atoms' line-ups. That span is between single sites of a thin, relaxed slab, and isn't the mean's error. In 173 test designs the innermost atoms alone moved the mean by at most about 0.25 eV.", "bulk_HSE06_and_r2SCAN_edges_seconds_on_16_CPUs": 32, "structure_relaxed_by_PET_MAD": {"cell_angstrom": [[4.974, 0.0, 0.0], [0.0, 10.622, 0.0], [0.0, 0.0, 28.302]], "elements": ["O", "O", "O", "O", "Ga", "Ga", "Ga", "Ga", "O", "O", "O", "O", "Ga", "Ga", "Ga", "Ga", "O", "O", "O", "O", "O", "O", "O", "O", "Ga", "Ga", "Ga", "Ga", "O", "O", "O", "O", "Ga", "Ga", "Ga", "Ga", "O", "O", "O", "O", "O", "O", "O", "O", "Ga", "Ga", "Ga", "Ga", "O", "O", "O", "O", "Ga", "Ga", "Ga", "Ga", "O", "O", "O", "O", "Ni", "Ni", "Ni", "Ni", "Ni", "Ni", "Ni", "Ni", "Ni", "Ni", "Ni", "Ni", "Ni", "Ni", "Ni", "Ni", "Ni", "Ni", "Ni", "Ni", "Ni", "Ni", "Ni", "Ni", "Ni", "Ni", "Ni", "Ni", "Ni", "Ni", "Ni", "Ni", "Ni", "Ni", "Ni", "Ni", "Ni", "Ni", "Ni", "Ni"], "positions_angstrom": [[1.745, 4.218, 5.5], [1.745, 9.529, 5.5], [0.738, 1.563, 5.5], [0.738, 6.874, 5.5], [2.321, 0.678, 5.912], [2.321, 5.989, 5.912], [0.163, 3.334, 5.912], [0.163, 8.645, 5.912], [4.01, 4.802, 6.48], [4.01, 10.113, 6.48], [3.449, 2.147, 6.481], [3.449, 7.458, 6.481], [2.523, 3.638, 7.292], [2.523, 8.949, 7.292], [4.936, 0.983, 7.292], [4.936, 6.294, 7.292], [1.711, 0.244, 7.727], [1.711, 5.555, 7.727], [0.774, 2.899, 7.727], [0.774, 8.21, 7.727], [4.207, 1.14, 9.079], [4.207, 6.451, 9.079], [3.253, 3.795, 9.079], [3.253, 9.106, 9.079], [0.002, 3.031, 9.455], [0.002, 8.342, 9.455], [2.483, 0.375, 9.455], [2.483, 5.686, 9.455], [1.51, 1.841, 10.206], [1.51, 7.152, 10.206], [0.977, 4.496, 10.206], [0.977, 9.807, 10.206], [-0.0, 0.652, 10.958], [-0.004, 5.966, 10.943], [2.491, 3.307, 10.94], [2.479, 8.618, 10.964], [4.218, 2.528, 11.32], [4.21, 7.868, 11.331], [3.246, 5.2, 11.303], [3.248, 10.501, 11.322], [1.751, 3.446, 12.706], [1.736, 8.791, 12.792], [0.73, 0.77, 12.775], [0.73, 6.108, 12.71], [2.466, 0.022, 13.056], [2.454, 5.36, 13.035], [5.0, 2.715, 13.052], [4.973, 8.013, 13.085], [3.977, 4.144, 13.827], [3.952, 9.464, 13.933], [3.426, 1.468, 13.867], [3.458, 6.796, 13.848], [2.502, 3.012, 14.613], [2.521, 8.258, 14.707], [-0.058, 0.39, 14.652], [-0.038, 5.63, 14.6], [1.702, 4.842, 14.866], [1.644, 10.193, 15.171], [0.742, 2.248, 14.893], [0.758, 7.468, 14.89], [8.748, 9.115, 16.897], [6.259, 9.197, 16.871], [4.671, 11.258, 17.03], [7.269, 11.257, 16.754], [5.642, 13.354, 16.75], [4.244, 15.533, 16.898], [8.184, 13.413, 16.931], [6.77, 15.501, 16.756], [5.281, 7.084, 16.735], [7.796, 6.993, 16.911], [9.044, 7.732, 18.843], [6.542, 7.784, 18.808], [5.059, 9.866, 18.88], [7.55, 9.899, 18.84], [6.038, 12.023, 18.824], [4.557, 14.133, 18.837], [8.468, 12.037, 18.874], [6.985, 14.162, 18.817], [5.553, 16.279, 18.782], [8.02, 16.244, 18.861], [4.333, 6.368, 20.8], [6.821, 6.368, 20.8], [5.328, 8.492, 20.8], [7.816, 8.492, 20.8], [6.323, 10.616, 20.8], [4.831, 12.741, 20.8], [8.81, 10.616, 20.8], [7.318, 12.741, 20.8], [5.826, 14.865, 20.8], [8.313, 14.865, 20.8], [8.976, 9.2, 22.802], [6.489, 9.2, 22.802], [4.997, 11.324, 22.802], [7.484, 11.324, 22.802], [5.992, 13.449, 22.802], [4.499, 15.573, 22.802], [8.479, 13.449, 22.802], [6.986, 15.573, 22.802], [5.494, 7.076, 22.802], [7.981, 7.076, 22.802]]}, "structure_relaxed_by_DFT": {"cell_angstrom": [[4.974, 0.0, 0.0], [0.0, 10.622, 0.0], [0.0, 0.0, 28.302]], "elements": ["O", "O", "O", "O", "Ga", "Ga", "Ga", "Ga", "O", "O", "O", "O", "Ga", "Ga", "Ga", "Ga", "O", "O", "O", "O", "O", "O", "O", "O", "Ga", "Ga", "Ga", "Ga", "O", "O", "O", "O", "Ga", "Ga", "Ga", "Ga", "O", "O", "O", "O", "O", "O", "O", "O", "Ga", "Ga", "Ga", "Ga", "O", "O", "O", "O", "Ga", "Ga", "Ga", "Ga", "O", "O", "O", "O", "Ni", "Ni", "Ni", "Ni", "Ni", "Ni", "Ni", "Ni", "Ni", "Ni", "Ni", "Ni", "Ni", "Ni", "Ni", "Ni", "Ni", "Ni", "Ni", "Ni", "Ni", "Ni", "Ni", "Ni", "Ni", "Ni", "Ni", "Ni", "Ni", "Ni", "Ni", "Ni", "Ni", "Ni", "Ni", "Ni", "Ni", "Ni", "Ni", "Ni"], "positions_angstrom": [[1.745, 4.218, 5.5], [1.745, 9.529, 5.5], [0.738, 1.563, 5.5], [0.738, 6.874, 5.5], [2.321, 0.678, 5.912], [2.321, 5.989, 5.912], [0.163, 3.334, 5.912], [0.163, 8.645, 5.912], [4.01, 4.802, 6.48], [4.01, 10.113, 6.48], [3.449, 2.147, 6.481], [3.449, 7.458, 6.481], [2.523, 3.638, 7.292], [2.523, 8.949, 7.292], [4.936, 0.983, 7.292], [4.936, 6.294, 7.292], [1.711, 0.244, 7.727], [1.711, 5.555, 7.727], [0.774, 2.899, 7.727], [0.774, 8.21, 7.727], [4.207, 1.14, 9.079], [4.207, 6.451, 9.079], [3.253, 3.795, 9.079], [3.253, 9.106, 9.079], [0.002, 3.031, 9.455], [0.002, 8.342, 9.455], [2.483, 0.375, 9.455], [2.483, 5.686, 9.455], [1.51, 1.841, 10.206], [1.51, 7.152, 10.206], [0.977, 4.496, 10.206], [0.977, 9.807, 10.206], [-0.002, 0.651, 10.963], [-0.003, 5.963, 10.952], [2.489, 3.306, 10.951], [2.482, 8.618, 10.971], [4.218, 2.538, 11.303], [4.214, 7.868, 11.313], [3.245, 5.203, 11.293], [3.242, 10.507, 11.306], [1.741, 3.456, 12.695], [1.736, 8.794, 12.761], [0.732, 0.785, 12.741], [0.742, 6.118, 12.698], [2.457, 0.031, 13.057], [2.461, 5.358, 13.046], [4.995, 2.715, 13.054], [4.984, 8.015, 13.078], [3.978, 4.157, 13.817], [3.964, 9.472, 13.887], [3.431, 1.488, 13.832], [3.467, 6.806, 13.827], [2.495, 3.013, 14.614], [2.532, 8.276, 14.684], [-0.058, 0.393, 14.631], [-0.022, 5.641, 14.587], [1.705, 4.851, 14.854], [1.663, 10.22, 15.079], [0.738, 2.242, 14.875], [0.768, 7.494, 14.878], [8.794, 9.128, 16.866], [6.286, 9.206, 16.848], [4.699, 11.268, 17.027], [7.31, 11.278, 16.704], [5.721, 13.364, 16.77], [4.269, 15.535, 16.913], [8.229, 13.416, 16.948], [6.79, 15.518, 16.785], [5.297, 7.07, 16.754], [7.808, 7.019, 16.912], [9.048, 7.743, 18.834], [6.554, 7.768, 18.817], [5.079, 9.853, 18.878], [7.568, 9.894, 18.832], [6.062, 12.0, 18.831], [4.573, 14.126, 18.843], [8.498, 12.033, 18.886], [7.016, 14.145, 18.836], [5.547, 16.263, 18.804], [8.025, 16.255, 18.859], [4.331, 6.349, 20.826], [6.818, 6.349, 20.826], [5.326, 8.474, 20.826], [7.813, 8.474, 20.826], [6.32, 10.598, 20.826], [4.828, 12.723, 20.826], [8.808, 10.598, 20.826], [7.315, 12.723, 20.826], [5.823, 14.847, 20.826], [8.31, 14.847, 20.826], [8.974, 9.182, 22.827], [6.486, 9.182, 22.827], [4.994, 11.306, 22.827], [7.481, 11.306, 22.827], [5.989, 13.431, 22.827], [4.497, 15.555, 22.827], [8.476, 13.431, 22.827], [6.984, 15.555, 22.827], [5.492, 7.058, 22.827], [7.979, 7.058, 22.827]]}, "run_times": ["search of a film's placings with PET-MAD (100 atoms): 76 s on 16 vCPUs (Intel Xeon).", "r²SCAN+rVV10 relaxation of a slab, 5 runs (40 to 100 atoms): 42 to 582 s each on 16 vCPUs (AMD EPYC, Intel Xeon).", "r²SCAN+rVV10 levels of a slab (100 atoms): 287 s on 16 vCPUs (Intel Xeon)."]}